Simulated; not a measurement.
{"material": "amorphous SiO₂/largely crystalline HfO₂ with an oxide layer of 75% Ac and 25% Eu", "family": "dipole layers between amorphous silica and largely crystalline hafnia", "design": {"dopant": "Eu", "codopant": "Ac", "share": 75}, "added_cations_1e14_per_cm2": {"Ac": 5.44, "Eu": 1.81}, "method": "Learned potentials made this structure. NEP89 quenched the two films, and PET-MAD relaxed them, and then, with every mass set to 25 u, melted the middle of the stack at 5000 K, held it at 3200 K for 4.5 ps, cooled it to 1400 K in 9 ps and then to 100 K, and relaxed it. r²SCAN in VASP at 420 eV (PAW, Γ point, dipole correction) then relaxed it for up to 12 steps, towards 0.12 eV/Å. Atoms tagged 0 stayed where the potentials put them, and those tagged 2 moved as one body. A threshold shift is the vacuum step of a blank, which is the same stack with a layer of HfO₂, less this stack's. The learned potential is poor for open 4f shells, so it melted Y in place of Eu, and only the DFT relaxation tells the two apart. There Eu is trivalent, with its 4f electrons held in the core, so their levels are left out of the gap. Our DFT code has no PAW file of Eu, Gd or Yb with 4f in the core, so VASP calculated these cells. The undoped ones are our DFT code's.", "check_against_measurements": "This method missed its check: for six elements, differences between mean shifts were 0.32 V off, where 0.25 was allowed and predicting no change gives 0.44. That supports a large change's direction, and not its size. The other quantities are unchecked. No measured shift was compared for Ac. No measured shift was compared for Eu.", "limits": "There is no silicon channel, gate metal or fixed charge, and the layer was put at the interface by hand. The potentials have no explicit long-range electrostatics. PET-MAD's energies favour large dipoles more than r²SCAN's do, so it probably exaggerates differences between layers. The slab's free faces can set its gap. The melt's height is fixed by an assumed volume for each oxide, which the added thickness mostly repeats.", "note": "This is one small glass. Its step scatters from glass to glass by 0.6 to 1.2 V, depending on the layer, so only the mean of many is a prediction. A state's shares are of its weight inside VASP's PAW spheres, and another division would give other shares.", "zero_of_the_shifts": "The blank only adds HfO₂ to HfO₂, which should shift nothing, yet its vacuum step lies 0.26 ± 0.05 V from that of the stack with no layer, for an unknown cause. So the zero of these shifts is unsure by about that much, and those from the blank were mostly more negative than the measured ones.", "threshold_shift_of_all_cells_V": {"mean": -0.591, "standard_error": 0.068, "cells": 127, "mean_from_the_stack_with_no_layer": -0.326}, "r2SCAN": {"vacuum_step_hafnia_less_silica_eV": -0.034, "slab_gap_eV": 3.947, "highest_filled_state_shares": {"O": 0.91, "Si": 0.0, "Hf": 0.04, "Ac": 0.02, "Eu": 0.02}, "lowest_empty_state_shares": {"O": 0.51, "Si": 0.32, "Hf": 0.05, "Ac": 0.05, "Eu": 0.07}, "threshold_shift_V": -0.74, "largest_force_left_eV_per_angstrom": 1.02, "dopants": {"Ac": {"effective_coordination_number": 6.02, "oxygen_bond_angstrom": 2.552, "share_of_its_oxygens_on_Si": 0.5, "share_of_its_oxygens_on_Hf": 0.66}, "Eu": {"effective_coordination_number": 5.3, "oxygen_bond_angstrom": 2.335, "share_of_its_oxygens_on_Si": 0.4, "share_of_its_oxygens_on_Hf": 0.7}}, "Si_O_Si_bridges": 41, "oxygens_on_one_Si": 14, "O_O_bonds": 0}, "structure_from_the_learned_potentials": {"cell_angstrom": [10.5, 10.5, 30.0], "elements": "O O O O O O Si O O O O Si O Si O O O O O O Si Si O O O Si O O Si Si O O Si O O O Si Si O O O Si O Si O Si O O O O O Si Si Si O O Si Si O Si O Si O Si O O O Si O O O Si O O O Hf O O O Hf Hf Hf O O O Hf Hf O O O O O O O O O O O Hf O O Hf O Hf O Hf O O Hf Hf O O Hf O O Hf Hf Hf O O O O O Hf Hf Hf O O O O O O Hf O O O Hf Hf O O Hf Hf O O O Ac Ac Ac O Ac O Ac O O O Eu O Ac O O O O Eu O", "tags": "10001101011011010100010001101011110100110100101110011000110110110010001012112222121121221212222111111221211221212112211222212111121221121112221211111111111111111111", "positions_angstrom": [[0.393, 9.566, 15.312], [0.661, 9.747, 8.296], [6.392, 0.08, 6.031], [7.056, 6.276, 7.921], [9.575, 1.719, 11.944], [6.636, 4.44, 9.882], [3.548, 4.322, 8.542], [1.264, 0.776, 12.877], [1.014, 5.761, 5.673], [1.198, 9.307, 10.702], [6.89, 8.072, 13.42], [2.032, 4.522, 5.972], [4.826, 6.822, 12.153], [7.352, 9.36, 9.943], [0.21, 8.219, 6.178], [8.671, 2.178, 9.58], [8.786, 9.761, 7.02], [3.256, 5.105, 9.933], [6.623, 9.384, 8.445], [3.448, 2.837, 9.19], [7.683, 5.137, 8.851], [5.751, 8.157, 12.288], [4.848, 4.446, 7.573], [6.923, 8.059, 6.095], [3.56, 4.6, 5.32], [10.335, 6.056, 9.649], [4.952, 4.132, 11.893], [0.083, 6.417, 8.084], [1.504, 10.388, 9.512], [8.781, 2.547, 8.045], [8.949, 8.925, 9.921], [2.674, 5.358, 12.364], [10.171, 8.698, 10.992], [6.427, 8.372, 10.812], [0.452, 0.403, 5.917], [1.673, 3.115, 11.681], [10.4, 6.648, 6.474], [6.131, 1.59, 6.598], [0.746, 4.863, 10.212], [9.773, 9.003, 12.506], [1.228, 3.154, 5.523], [2.118, 4.56, 11.04], [7.602, 1.926, 7.157], [0.953, 1.858, 6.484], [0.066, 7.128, 10.861], [5.069, 4.354, 5.966], [8.762, 5.778, 9.872], [8.23, 2.373, 15.785], [7.264, 5.031, 12.565], [2.431, 1.623, 7.093], [10.278, 2.245, 7.538], [0.787, 1.739, 11.707], [8.212, 1.671, 11.013], [3.51, 1.493, 8.286], [5.62, 2.829, 5.646], [5.017, 1.381, 7.752], [9.55, 3.43, 15.704], [6.528, 4.12, 11.487], [8.871, 6.285, 5.988], [4.292, 5.401, 12.714], [0.892, 1.241, 10.141], [7.275, 6.494, 6.329], [10.169, 4.092, 17.012], [0.011, 7.997, 15.778], [2.263, 4.556, 7.584], [8.531, 4.134, 7.913], [7.463, 0.252, 10.804], [10.399, 9.663, 6.85], [6.222, 5.468, 5.574], [3.064, 0.186, 9.095], [0.592, 7.906, 17.277], [7.186, 9.444, 6.91], [8.761, 1.867, 18.466], [4.042, 10.258, 24.668], [4.45, 9.05, 20.121], [2.335, 0.662, 19.791], [9.278, 2.611, 22.666], [7.538, 7.818, 24.622], [7.544, 10.261, 24.671], [5.789, 3.859, 24.25], [5.777, 0.092, 20.097], [7.541, 1.2, 23.145], [6.312, 7.241, 18.581], [1.994, 6.021, 19.231], [4.04, 2.565, 24.618], [9.433, 2.129, 20.252], [4.044, 6.445, 23.144], [9.291, 0.081, 22.857], [8.951, 7.917, 18.766], [4.039, 5.008, 24.676], [0.274, 3.636, 19.955], [2.284, 2.605, 22.665], [0.544, 5.005, 24.68], [9.286, 7.859, 22.665], [5.793, 0.082, 22.853], [4.785, 9.363, 12.829], [6.376, 10.052, 18.194], [5.978, 4.88, 16.778], [6.41, 3.184, 20.653], [7.61, 6.686, 21.044], [8.142, 3.863, 20.258], [5.794, 9.11, 24.243], [5.787, 2.608, 22.662], [5.771, 7.461, 20.432], [7.539, 5.01, 24.68], [7.278, 1.177, 17.274], [0.575, 7.134, 14.541], [0.534, 2.563, 24.621], [9.288, 3.86, 24.255], [7.354, 8.417, 17.307], [5.793, 5.329, 22.86], [4.095, 1.132, 20.942], [7.541, 6.448, 23.15], [3.991, 6.512, 21.041], [5.896, 7.898, 16.069], [2.295, 9.107, 24.243], [0.545, 6.442, 23.148], [10.403, 9.659, 18.208], [6.054, 1.987, 18.996], [2.3, 7.854, 22.658], [7.534, 2.567, 24.623], [4.048, 7.816, 24.616], [9.292, 5.333, 22.868], [2.248, 7.546, 20.439], [4.041, 1.196, 23.143], [8.893, 8.42, 20.715], [8.795, 10.114, 17.072], [0.866, 1.323, 20.921], [1.706, 9.242, 19.583], [0.55, 7.813, 24.615], [9.603, 10.16, 19.994], [2.293, 5.327, 22.858], [9.292, 9.112, 24.248], [3.173, 2.212, 18.661], [1.2, 0.673, 17.991], [0.542, 10.254, 24.674], [4.872, 3.469, 17.811], [5.151, 9.426, 14.885], [5.02, 4.276, 19.721], [2.289, 0.079, 22.854], [0.54, 1.195, 23.147], [2.29, 3.859, 24.25], [0.364, 7.002, 21.001], [5.794, 7.858, 22.658], [3.344, 4.178, 16.783], [2.125, 9.042, 13.514], [9.139, 0.324, 14.36], [9.829, 5.474, 18.881], [8.77, 4.567, 14.807], [2.572, 4.032, 20.413], [7.41, 1.357, 21.04], [8.832, 6.626, 13.455], [6.842, 10.444, 15.424], [3.602, 0.156, 15.184], [8.863, 7.741, 15.791], [6.576, 3.87, 15.021], [0.119, 2.39, 15.031], [2.245, 1.944, 16.184], [7.102, 2.595, 11.728], [4.696, 5.137, 14.263], [3.621, 7.92, 14.919], [7.042, 9.166, 20.721], [4.298, 6.273, 16.123], [5.68, 2.273, 16.406]]}, "structure_after_r2SCAN": {"cell_angstrom": [10.5, 10.5, 30.0], "elements": "O O O O O O Si O O O O Si O Si O O O O O O Si Si O O O Si O O Si Si O O Si O O O Si Si O O O Si O Si O Si O O O O O Si Si Si O O Si Si O Si O Si O Si O O O Si O O O Si O O O Hf O O O Hf Hf Hf O O O Hf Hf O O O O O O O O O O O Hf O O Hf O Hf O Hf O O Hf Hf O O Hf O O Hf Hf Hf O O O O O Hf Hf Hf O O O O O O Hf O O O Hf Hf O O Hf Hf O O O Ac Ac Ac O Ac O Ac O O O Eu O Ac O O O O Eu O", "tags": "10001101011011010100010001101011110100110100101110011000110110110010001012112222121121221212222111111221211221212112211222212111121221121112221211111111111111111111", "positions_angstrom": [[0.807, 9.592, 15.316], [0.661, 9.747, 8.296], [6.392, 0.08, 6.031], [7.056, 6.276, 7.921], [9.58, 1.764, 11.893], [6.606, 4.42, 9.818], [3.548, 4.322, 8.542], [1.286, 0.772, 12.771], [1.014, 5.761, 5.673], [1.235, 9.321, 10.676], [6.797, 8.007, 13.464], [2.032, 4.522, 5.972], [4.766, 6.837, 12.042], [7.395, 9.354, 9.934], [0.21, 8.219, 6.178], [8.651, 2.161, 9.564], [8.786, 9.761, 7.02], [3.25, 5.136, 9.901], [6.623, 9.384, 8.445], [3.448, 2.837, 9.19], [7.683, 5.137, 8.851], [5.778, 8.106, 12.212], [4.848, 4.446, 7.573], [6.923, 8.059, 6.095], [3.56, 4.6, 5.32], [10.325, 6.07, 9.65], [4.909, 4.155, 11.839], [0.083, 6.417, 8.084], [1.507, 10.401, 9.501], [8.781, 2.547, 8.045], [9.005, 8.996, 9.806], [2.654, 5.375, 12.347], [10.185, 8.76, 10.935], [6.604, 8.257, 10.795], [0.452, 0.403, 5.917], [1.689, 3.125, 11.612], [10.4, 6.648, 6.474], [6.131, 1.59, 6.598], [0.746, 4.894, 10.212], [9.702, 9.098, 12.403], [1.228, 3.154, 5.523], [2.129, 4.586, 11.027], [7.602, 1.926, 7.157], [0.953, 1.858, 6.484], [0.055, 7.182, 10.809], [5.069, 4.354, 5.966], [8.759, 5.771, 9.874], [8.516, 2.484, 15.552], [7.212, 5.126, 12.44], [2.431, 1.623, 7.093], [10.278, 2.245, 7.538], [0.784, 1.772, 11.648], [8.185, 1.685, 11.01], [3.51, 1.493, 8.286], [5.62, 2.829, 5.646], [5.017, 1.381, 7.752], [9.808, 3.583, 15.449], [6.48, 4.145, 11.434], [8.871, 6.285, 5.988], [4.278, 5.429, 12.705], [0.877, 1.264, 10.079], [7.275, 6.494, 6.329], [10.227, 4.506, 16.699], [0.341, 8.0, 15.563], [2.263, 4.556, 7.584], [8.531, 4.134, 7.913], [7.447, 0.256, 10.779], [10.399, 9.663, 6.85], [6.222, 5.468, 5.574], [3.064, 0.186, 9.095], [0.949, 7.799, 17.035], [7.186, 9.444, 6.91], [9.188, 2.084, 18.158], [4.739, 10.452, 24.333], [5.012, 9.166, 19.863], [2.86, 0.781, 19.504], [9.975, 2.806, 22.332], [8.235, 8.012, 24.288], [8.241, 10.455, 24.336], [6.486, 4.053, 23.916], [6.316, 0.275, 19.909], [8.238, 1.395, 22.811], [7.036, 7.328, 18.362], [3.016, 6.395, 18.623], [4.736, 2.76, 24.283], [10.031, 2.276, 19.875], [4.741, 6.64, 22.81], [9.988, 0.276, 22.522], [9.509, 8.254, 18.564], [4.735, 5.203, 24.341], [0.831, 3.789, 19.496], [2.981, 2.799, 22.331], [1.241, 5.199, 24.346], [9.983, 8.053, 22.33], [6.49, 0.277, 22.519], [4.893, 9.41, 12.612], [6.869, 10.205, 18.061], [6.24, 4.976, 16.574], [7.005, 3.36, 20.346], [8.321, 6.922, 20.739], [8.731, 4.044, 19.974], [6.49, 9.305, 23.908], [6.484, 2.803, 22.328], [6.444, 7.628, 20.159], [8.236, 5.204, 24.345], [7.696, 1.327, 17.097], [0.796, 7.219, 14.235], [1.231, 2.757, 24.286], [9.985, 4.054, 23.92], [7.739, 8.647, 17.02], [6.49, 5.524, 22.526], [4.689, 1.278, 20.68], [8.238, 6.643, 22.816], [4.715, 6.666, 20.754], [6.032, 8.065, 16.161], [2.992, 9.302, 23.909], [1.242, 6.637, 22.813], [10.935, 9.752, 17.844], [6.569, 2.128, 18.754], [2.997, 8.049, 22.324], [8.23, 2.761, 24.289], [4.745, 8.01, 24.281], [9.989, 5.527, 22.534], [3.024, 7.737, 20.04], [4.738, 1.391, 22.808], [9.464, 8.793, 20.449], [9.243, 10.328, 16.85], [1.469, 1.543, 20.656], [2.247, 9.372, 19.212], [1.246, 8.008, 24.28], [10.205, 10.468, 19.646], [2.989, 5.521, 22.523], [9.989, 9.306, 23.914], [3.733, 2.219, 18.414], [1.628, 0.864, 17.79], [1.239, 10.448, 24.339], [5.286, 3.508, 17.619], [5.448, 9.373, 14.747], [5.531, 4.366, 19.49], [2.986, 0.273, 22.52], [1.237, 1.389, 22.813], [2.987, 4.053, 23.916], [1.244, 6.932, 20.686], [6.49, 8.052, 22.324], [3.646, 4.213, 16.767], [2.45, 9.1, 13.366], [9.502, 0.395, 14.341], [10.181, 5.736, 18.665], [9.028, 4.568, 14.368], [3.063, 4.27, 20.053], [8.036, 1.547, 20.73], [8.946, 6.704, 13.293], [7.184, 10.35, 15.381], [3.936, 0.17, 14.939], [9.17, 7.878, 15.589], [6.773, 3.973, 14.749], [0.46, 2.548, 14.916], [2.686, 2.034, 15.946], [7.079, 2.628, 11.707], [4.695, 5.186, 14.227], [3.892, 7.95, 14.787], [7.634, 9.391, 20.494], [4.391, 6.378, 16.265], [6.006, 2.319, 16.183]]}, "run_times": ["melt and quench of 2 cells with the learned potential PET-MAD, 64 runs (164 atoms): 3,180 to 7,196 s each on 4 vCPUs (AMD EPYC).", "r²SCAN relaxation in VASP, 128 runs (164 atoms): 1,221 to 12,076 s each on 16 vCPUs (AMD EPYC, Intel Xeon).", "HSE06 single point in VASP, 4 runs (164 atoms): 1,514 to 2,201 s each on 16 vCPUs (AMD EPYC)."]}